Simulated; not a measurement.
{"reaction": "LaH3 + H2O → LaH2(OH) + H2", "what": "Exchange of H in lanthanum trihydride with H2O, in the gas", "ligands": {"OH": "hydroxo"}, "about": "Each species is calculated as one uncharged molecule in vacuum, in its lowest form found, whatever its form in a real solid, liquid or vapour. Molecules are chosen to fill series, and some have never been made.", "series": ["Exchange of H in MH3 with H2O, in the gas", "Exchange of X in LaX3 with H2O, in the gas"], "method": {"program": "The DFT code, in Gaussian basis sets, with all electrons and scalar relativity (X2C).", "structures": "Shapes, conformers and spins were searched with the learned potential OrbMol-v2. The lowest few of each spin were then relaxed in PBE0-D3(BJ), which also gave the harmonic vibrations. That used x2c-TZVPPall on C and H, and the energies' basis on other atoms.", "energies": "Single points on those structures, each with a search for lower electronic states, in x2c-TZVPPall (quadruple zeta from K on) with added diffuse functions, and with no counterpoise correction. Open shells are unrestricted, and so is a singlet where that lowers it. Each species has the spin that is lowest in ωB97M-V, which is the main method. ωB97M(2) is a double hybrid.", "CCSD(T)": "On restricted Hartree–Fock orbitals, in x2c-TZVPPall, plus MP2's change on going to x2c-QZVPPall with added diffuse functions. Hf to Hg instead have cc-pwCVTZ-PP and cc-pwCVQZ-PP, with core potentials. The valence is correlated, with any shells just under it, and the rest is frozen. It isn't extrapolated to a complete basis.", "thermal_terms": "An ideal gas at 1 bar, of rigid rotors with PBE0-D3(BJ)'s unscaled harmonic vibrations. The entropy of modes under about 100 cm⁻¹ is damped by Grimme's formula. Only one conformer counts, so entropies and free energies of floppy molecules are rough. All the methods share these terms, and the spin–orbit shift.", "charges_and_bond_orders": "Intrinsic charges and spin populations come from the DFT code's own form of intrinsic atomic orbitals, and bond orders are Wiberg–Mayer indices in similar orbitals.", "spin_orbit_coupling": "Its shift is that of self-consistent two-component PBE0, in a triple-zeta basis with spin–orbit core potentials on heavy atoms. A light degenerate radical has its first-order lowering instead, and a free F, Cl or Br atom has its hydride's shift plus that lowering (an atom's from the DFT code's built-in PBE atom)."}, "check_against_measurements": "This reaction counts as unchecked, as the check had too few cases like it. On 30 measured exchange enthalpies (nearly all the mean, per ligand, of replacing all of a centre's halides, methyls or hydrides with HF or water), ωB97M-V is off by a mean of 5 kJ/mol (11%), and passes the marks that were set beforehand.", "check_of_the_search": "Of 139 random reactions that were searched again, with 2.5 times the effort and other random starts, 0 of 263 species and 2 of 32 saddles came out over 4 kJ/mol lower. The largest fall in a barrier was 41 kJ/mol (13%). The reaction enthalpies moved by a mean of 0.1 kJ/mol (0.04%). That leaves out 1 whose repeat hadn't ended.", "products_less_reactants": {"enthalpy_at_298_K_kJ_per_mol": {"ωB97M-V": -185.8, "PBE0-D3(BJ)": -178.3, "r²SCAN-D4": -190.7, "ωB97M(2)": -188.9, "CCSD(T)": -184.2}, "agreement": "The 5 values agree on its sign. They span 12 kJ/mol, or 7% of ωB97M-V's.", "its_parts_kJ_per_mol": {"ωB97M-V electronic energy": -177.9, "spin–orbit shift": 0.0, "PBE0-D3(BJ) zero-point energy": -10.2, "heating to 298 K": 2.4}, "PBE0-D3(BJ)_entropy_at_298_K_J_per_mol_K": -9, "ωB97M-V_Gibbs_energy_at_1_bar_kJ_per_mol": {"298 K": -183, "500 K": -182, "700 K": -182}, "D3(BJ)_dispersion's_part_of_PBE0's_value_kJ_per_mol": -1.2}, "barrier": {"path": "One step, in the reactant's spin, in which one molecule of the co-reactant binds to the centre, and passes a hydrogen to the leaving ligand's donor atom. No other mechanism was searched, and one may be faster. Any complex of the two reactants isn't calculated here. Where a Lewis acid meets a base such as NH3 or H2O, the barrier from their complex can be higher by 100 kJ/mol or more.", "search": "It's the lowest found in 16 tries with the learned potential OrbMol-v2, refined in PBE0-D3(BJ). It was followed downhill to both sides in PBE0-D3(BJ) too.", "check_against_measurements": "This kind of step is unchecked, as the check had no such case. A check on 9 measured activation energies (of β-hydride elimination from alkyls of B, Al and Ga, and of the decay of SiH4, Si2H6 and GeH4) missed its marks, as only 5 gave a saddle in PBE0. With ωB97M-V added for such saddles, 9 of the same cases give one, and ωB97M-V is off by a mean of 10 kJ/mol (6.3%), and most on Si2H6, whose saddle lies under its products. Its changes between like molecules are 83% off, and too few are clear for a verdict.", "notes": ["The saddle lies below the separate reactants, which first bind to each other."], "from_the_separate_reactants_to_the_saddle_without_tunnelling": {"enthalpy_at_298_K_kJ_per_mol": {"ωB97M-V": -95.2, "PBE0-D3(BJ)": -99.1, "r²SCAN-D4": -105.9, "ωB97M(2)": -96.4, "CCSD(T)": -91.9}, "agreement": "The 5 values agree on its sign. They span 14 kJ/mol, or 15% of ωB97M-V's.", "its_parts_kJ_per_mol": {"ωB97M-V electronic energy": -91.2, "spin–orbit shift": 0.1, "PBE0-D3(BJ) zero-point energy": 1.8, "heating to 298 K": -5.9}, "PBE0-D3(BJ)_entropy_at_298_K_J_per_mol_K": -128, "ωB97M-V_Gibbs_energy_at_1_bar_kJ_per_mol": {"298 K": -57, "500 K": -31, "700 K": -5}, "D3(BJ)_dispersion's_part_of_PBE0's_value_kJ_per_mol": -4.0}, "saddle_in_PBE0-D3(BJ)": {"imaginary_wavenumber_cm⁻¹": 593, "breaking": [{"bond": "O–H", "length_Å": 1.124, "order": 0.48}, {"bond": "La–H", "length_Å": 2.267, "order": 0.49}], "forming": [{"bond": "H–H", "length_Å": 1.184, "order": 0.31}, {"bond": "La–O", "length_Å": 2.394, "order": 0.51}], "moving_hydrogen's_intrinsic_charge_e": 0.29, "centre's_intrinsic_charge_e": 1.1, "atoms_Å": "La 0.000 0.000 0.000; H -0.294 -0.188 -2.240; H 1.958 -0.005 0.781; H -1.524 -0.686 1.276; O -0.638 1.854 -1.374; H -0.521 0.957 -2.041; H -0.253 2.608 -1.823"}}, "rates": {"method": "Transition-state theory for this one path, with no tunnelling or recrossing, for a free precursor molecule in 100 Pa of the co-reactant. It's capped where the step or its reverse would outrun the collisions of hard spheres 5 Å across. Where the two bind by over about 90 kJ/mol, most of the precursor can be held as their complex, and reacts more slowly than this. It's the forward rate alone, in the high-pressure limit, so a small molecule at a reactor's pressure can be far slower, and a surface far faster. The rates aren't checked against measurements, and an error of 10 kJ/mol changes one 8-fold at 300 °C. The methods share their entropies, whose error can be tenfold too, and isn't in the spread.", "200 °C": "In every method it's at the cap that the reactants' meeting sets, 10^7.0 per s, so the energies don't limit it.", "300 °C": "In every method it's at the cap that the reactants' meeting sets, 10^6.9 per s, so the energies don't limit it.", "400 °C": "In every method it's at the cap that the reactants' meeting sets, 10^6.9 per s, so the energies don't limit it."}, "species": [{"species": "LaH3", "name": "lanthanum trihydride", "formula": "H3La", "spin": "singlet", "starts_relaxed": {"by the learned potential": 16, "by DFT, until clearly higher": 3}, "in_PBE0-D3(BJ)": {"bonds_to_the_centre": [{"ligand": "H", "count": 3, "distances_Å": {"La–H": 2.088}, "bond_order": 0.9, "relaxed_force_constant_N_per_m": 107, "ligand's_intrinsic_charge_e": -0.34}], "angles_degrees": {"H–La–H": [112]}, "centre's_charge_e": {"intrinsic": 1.02, "Bader": 1.9}, "dipole_moment_D": 4.4, "highest_filled_level_eV": -6.7, "orbital_gap_eV": 4.85, "zero_point_energy_kJ_per_mol": 32.3, "entropy_at_298_K_J_per_mol_K": 248, "strongest_harmonic_infrared_bands_[cm⁻¹,km/mol]": [[304, 508], [516, 246], [1326, 2284], [1412, 116]], "atoms_Å": "La 0.000 0.000 0.000; H -0.195 -0.584 -1.995; H 1.987 0.389 0.509; H -0.886 -1.373 1.300"}}, {"species": "H2O", "name": "water", "formula": "H2O", "smiles": "O", "spin": "singlet"}, {"species": "LaH2(OH)", "name": "dihydrido(hydroxo)lanthanum", "formula": "H3LaO", "spin": "singlet", "starts_relaxed": {"by the learned potential": 24, "by DFT, until clearly higher": 3}, "in_PBE0-D3(BJ)": {"bonds_to_the_centre": [{"ligand": "H", "count": 2, "distances_Å": {"La–H": 2.12}, "bond_order": 0.86, "relaxed_force_constant_N_per_m": 98, "ligand's_intrinsic_charge_e": -0.37}, {"ligand": "OH", "count": 1, "distances_Å": {"La–O": 2.086}, "bond_order": 1.19, "relaxed_force_constant_N_per_m": 280, "ligand's_intrinsic_charge_e": -0.35}], "angles_degrees": {"H–La–H": [112], "H–La–O": [109]}, "centre's_charge_e": {"intrinsic": 1.1, "Bader": 2.0}, "dipole_moment_D": 4.73, "highest_filled_level_eV": -6.2, "orbital_gap_eV": 4.64, "zero_point_energy_kJ_per_mol": 52.4, "entropy_at_298_K_J_per_mol_K": 297, "strongest_harmonic_infrared_bands_[cm⁻¹,km/mol]": [[255, 333], [338, 192], [588, 364], [1285, 1121], [1346, 413]], "atoms_Å": "La 0.000 0.000 0.000; H -0.868 -1.825 -0.640; H 1.990 -0.261 0.686; O 0.002 1.343 -1.596; H 0.091 1.859 -2.394"}}, {"species": "H2", "name": "hydrogen", "formula": "H2", "smiles": "[H][H]", "spin": "singlet"}], "run_times": ["search over shapes, conformers and spins, with the learned potential OrbMol-v2, 4 runs (2 to 5 atoms): 10 to 14 s each on 4 vCPUs (AMD EPYC).", "PBE0-D3(BJ) relaxations and vibrations, in the DFT code, 4 runs (2 to 5 atoms): 3 to 217 s each on 4 vCPUs (AMD EPYC).", "single points in four functionals, with PBE0's charges and bond orders, in the DFT code, 5 runs (2 to 7 atoms): 10 to 91 s each on 4 vCPUs (AMD EPYC).", "PBE0 single points without and with spin–orbit coupling, in the DFT code, 5 runs (2 to 7 atoms): 3 to 10 s each on 4 vCPUs (AMD EPYC).", "CCSD(T) in a triple-zeta basis, and MP2 in a quadruple-zeta one, in the DFT code, 3 runs (4 to 7 atoms): 12 to 22 s each on 8 vCPUs (AMD EPYC).", "CCSD(T) in a triple-zeta basis, and MP2 in a quadruple-zeta one, in the DFT code, 2 runs (2 to 3 atoms): 3 s each on 4 vCPUs (AMD EPYC).", "search for the saddle point, with the learned potential OrbMol-v2 (7 atoms): 66 s on 4 vCPUs (AMD EPYC).", "PBE0-D3(BJ) saddle search and vibrations, in the DFT code (7 atoms): 279 s on 4 vCPUs (AMD EPYC)."]}